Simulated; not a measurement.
{"formula": "SrMg2IrGa", "space_group": "P4/mmm", "property": "plasma frequency and Fermi velocity", "method": {"name": "r²SCAN", "program": "The DFT code and BoltzTraP2 26.3.1", "known_error": "In our tests on 28 metals, its plasma frequencies missed the measured ones by 13% in the median and were mostly too high, most of all in the magnets Fe and FeSn, at 1.7 and 2.6 times the measured."}, "notes": ["BoltzTraP2 interpolated the bands from 1045 irreducible k-points. The sums over the Fermi surface are at 300 K, without spin–orbit coupling. The plasma frequency is Drude's, unscreened. All electrons are taken to have one mean free path λ, which isn't calculated. Correlations that make electrons heavier are left out.", "These are the figures of the magnetic order that is given, and can change much with that order."], "caution": "The crystal's structure or ground state is in some doubt; see the notes after the results.", "structure": {"cell": {"a": 5.018, "c": 4.819}, "sites": [["Sr", "1a", 0, 0, 0], ["Mg", "2e", 0, 0.5, 0.5], ["Ir", "1d", 0.5, 0.5, 0.5], ["Ga", "1c", 0.5, 0.5, 0]], "relaxed_in": "r²SCAN", "starting_structure": "a calculated one from the Alexandria database"}, "values": {"plasma_frequency_eV": 3.21, "rms_fermi_velocity_1e5_m_per_s": 5.72, "resistivity_times_mean_free_path_1e-16_ohm_m2": 31.5, "lowest_plasma_frequency_eV": 3.1, "highest_plasma_frequency_eV": 3.43, "resistivity_times_mean_free_path_along_best_axis_1e-16_ohm_m2": 22.7, "resistivity_times_mean_free_path_along_worst_axis_1e-16_ohm_m2": 39.0, "spin_polarisation_of_current_percent": 20}, "ground_state": {"method": "r²SCAN", "program": "dft", "energy_above_hull_meV_per_atom": 35, "magnetic_order": "ferromagnetic", "kind_of_order_is_decided_in_this_method": false}, "notes_on_the_results": {"notes": ["The plasma frequency is 3.10 eV in the ab plane and 3.43 along c, with a root mean square of 3.21.", "The resistivity times λ is 39.0 × 10⁻¹⁶ Ω m² in the ab plane and 22.7 along c, with a harmonic mean of 31.5.", "The mean plasma frequency is 2.49 eV for the majority spin and 2.03 eV for the minority spin, which add in squares. In these sums the two spins have 0.23 and 0.06 states per eV and atom, with root-mean-square velocities of 4.95 and 8.11 × 10⁵ m/s. With one relaxation time, the current's spin polarisation is 20%, in favour of the majority spin.", "The remaining notes are on the crystal's structure and ground state.", "The magnetic order is undecided, since no order with opposed spins was tried. DFT often gives a metal weak moments that the real one lacks, so this one's may not be real."]}, "run_times": {"this_property": ["r²SCAN single point with band energies (5 atoms, 686 k-points, bands at 70 k-points, spin-polarised): 11 s on 4 vCPUs (AMD EPYC).", "r²SCAN single point with band energies, 6 runs (5 atoms, 686 k-points, spin-polarised): from 11 s (bands at 168 k-points) to 19 s (bands at 320 k-points) on 16 vCPUs (AMD EPYC), summing to 90 s.", "BoltzTraP2, band interpolation and Boltzmann transport, 4 runs (5 atoms, 6 bands): from 10 s (70 irreducible k-points) to 14 s (1,045 irreducible k-points) on 4 vCPUs (AMD EPYC), summing to 47 s.", "Together these used 28 vCPU-minutes."]}}